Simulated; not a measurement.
{"formula": "Cs2KSc3F12", "space_group": "R-3m", "property": "relaxed structure and formation energy", "method": {"name": "r²SCAN", "program": "dft", "known_error": "On oxides and halides in our tests, it missed measured formation enthalpies by 0.07 eV per atom and volumes by 1% on average. Its competing phases and elements may have used any of our builds. Put on one zero, their energies agreed within 0.13 meV per atom in nine of ten, but about one magnetic run in fifty ended in another state."}, "notes": ["A learned potential took the relaxation's first steps, and DFT finished it. No distortion of lower symmetry was looked for, except any that an order of spins or orbitals brings, so the crystal may be unstable against one.", "The hull is built from a list of measured and predicted phases of these elements, in the same method. Most of those were relaxed by a learned potential and then loosely by DFT, which in a few left the potential's cell as it was.", "In our tests the cohesive energies of 22 transition metals missed by 0.4 eV per atom on average, and a compound carries its elements' errors in proportion.", "A label such as F1 counts that element's sites, in the structure's order.", "The formation energy is relative to bcc Cs, bcc K, hcp Sc (ferromagnetic in r²SCAN, unlike the real metal; the moments lower that metal by about 40 meV per Sc atom) and F₂ molecules.", "Our list of phases has no other structure of this formula, so none was compared.", "The gap of a halide in r²SCAN is typically 25 to 35% too narrow, by our tests."], "values": {"formation_energy_eV_per_atom": -3.887, "energy_above_hull_meV_per_atom": 17, "cohesive_energy_eV_per_atom": 5.27, "band_gap_eV": 7.04, "gap_is_direct": false, "least_direct_gap_eV": 7.07, "density_g_per_cm3": 3.34, "volume_Å3_per_atom": 18.45, "magnetic_order": "none", "dimensions_of_bonding": 3, "is_polar": false, "nearest_neighbours_Å": {"Sc–F": 1.96, "K–F": 2.69, "Cs–F": 2.94}, "neighbours": {"Cs": "9 F (3 at 2.94, 3 at 3.51 and 3 at 3.72 Å) [6 more F at 3.92 Å]", "K": "6 F at 2.69 Å [KF₆ octahedron, angles 78 to 102°; 6 more F at 3.42 Å]", "Sc": "6 F (2 at 1.96 and 4 at 2.04 Å) [ScF₆ octahedron]", "F1": "2 Sc at 2.04 Å (146° apart) and 2 Cs at 3.51 and 3.72 Å", "F2": "1 Sc at 1.96 Å, 1 K at 2.69 Å and 1 Cs at 2.94 Å"}, "shortest_distances_of_other_pairs_Å": {"K–Sc": 3.86, "Sc–Sc": 3.91}, "lowest_mixture_of_other_formulas": [{"formula": "CsSc3F10", "space_group": "Pmma", "share_of_atoms": 0.444, "formation_energy_eV_per_atom": -4.124, "structure_is_from": "the Materials Project"}, {"formula": "Cs2KScF6", "space_group": "Fm-3m", "share_of_atoms": 0.397, "formation_energy_eV_per_atom": -3.595, "structure_is_from": "the Materials Project"}, {"formula": "KSc2F7", "space_group": "Cmmm", "share_of_atoms": 0.159, "formation_energy_eV_per_atom": -4.063, "structure_is_from": "the Materials Project"}], "energy_above_that_mixture_meV_per_atom": 17}, "structure": {"cell": {"a": 7.818, "c": 18.82}, "sites": [["Cs", "6c", 0, 0, 0.3803], ["K", "3a", 0, 0, 0], ["Sc", "9d", 0.5, 0, 0.5], ["F", "18h", 0.125, 0.875, 0.1578], ["F", "18h", 0.1549, 0.8451, 0.7294]], "relaxed_in": "r²SCAN", "before_relaxation": {"source": "a calculated one from the Alexandria database", "space_group": "R-3m", "cell": {"a": 7.929, "c": 19.316}, "sites": [["Cs", "6c", 0, 0, 0.3748], ["K", "3a", 0, 0, 0], ["Sc", "9d", 0.5, 0, 0.5], ["F", "18h", 0.1244, 0.8756, 0.16], ["F", "18h", 0.1575, 0.8425, 0.7309]]}}, "notes_on_the_results": {"notes": ["Through its 6 F, Sc shares corners with 4 Sc (Sc–F–Sc 146°). That count leaves out Cs and K.", "No moments survive from a start with parallel spins.", "The band gap is indirect, from the zone-boundary point k = (0, 0.5, 1) to Γ. The least direct gap lies at the zone-boundary point k = (0, 0, 1.5). Here k is in the reciprocal axes of the conventional cell."]}, "run_times": {"relaxation_and_ground_state": ["The learned potential PET-MAD, first guess at the structure, which DFT may not use (18 atoms): 17 s on 4 vCPUs (AMD EPYC).", "r²SCAN single point, 2 runs (18 atoms): 14 s (3×3×3 k-mesh, spin-polarised) and 17 s (5×5×5 k-mesh) on 4 vCPUs (Intel Xeon).", "r²SCAN relaxation (18 atoms, 3×3×3 k-mesh, 5 steps): 22 s on 4 vCPUs (Intel Xeon).", "r²SCAN single point with band energies (18 atoms, 3×3×3 k-mesh, bands at 40 k-points): 5 s on 16 vCPUs (AMD EPYC).", "r²SCAN single point with band energies (18 atoms, 3×3×3 k-mesh, bands at 19 k-points): 20 s on 4 vCPUs (Intel Xeon).", "Together these used 7.3 vCPU-minutes."]}}